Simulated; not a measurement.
{"material": "amorphous SiO₂/largely crystalline HfO₂ with an oxide layer of Pm, at 3.6×10¹⁴ cations/cm²", "family": "thinner and thicker dipole layers between amorphous silica and largely crystalline hafnia", "design": {"dopant": "Pm", "codopant": null, "share": 50, "cations": 4}, "added_cations_1e14_per_cm2": {"Pm": 3.63}, "method": "Learned potentials made this structure. NEP89 quenched the two films, and PET-MAD relaxed them, and then, with every mass set to 25 u, melted the middle of the stack at 5000 K, held it at 3200 K for 4.5 ps, cooled it to 1400 K in 9 ps and then to 100 K, and relaxed it. r²SCAN in our DFT code at 500 eV (PAW, Γ point, dipole correction) then relaxed it for up to 12 steps, towards 0.12 eV/Å. Atoms tagged 0 stayed where the potentials put them, and those tagged 2 moved as one body. The undoped stacks' and crystalline oxides' values were calculated beforehand in our DFT code, with the same PAW files. A threshold shift is the vacuum step of a blank, which is the same stack with a layer of HfO₂, less this stack's. The learned potential is poor for open 4f shells, so it melted La in place of Pm, and only the DFT relaxation tells the two apart. There Pm is trivalent, with its 4f electrons held in the core, so their levels are left out of the gap. The blank's layer has as many cations as this one. What HSE06 adds to the blank is taken from a blank with eight. No cell was tested for whether bonds still join the silica to the hafnia.", "check_against_measurements": "At this dose the method failed its check. With La, Al and Y, mean shifts from the blank were 0.165 V off, where predicting no shift gives 0.166, though the three came out in the measured order. From the stack with no layer, which wasn't the check's zero, they were 0.05 V off. The measured values were interpolated or scaled from other doses, and the other elements and quantities are unchecked at this one. No measured shift was compared for Pm.", "limits": "There is no silicon channel, gate metal or fixed charge, and the layer was put at the interface by hand. The potentials have no explicit long-range electrostatics. PET-MAD's energies favour large dipoles more than r²SCAN's do, so it probably exaggerates differences between layers. The slab's free faces can set its gap. The melt's height is fixed by an assumed volume for each oxide, which the added thickness mostly repeats.", "note": "This is one small glass. Its step scatters from glass to glass by 0.6 to 1.2 V, depending on the layer, so only the mean of many is a prediction. A state's shares are as our DFT code divides it among the atoms, and another division would give other shares.", "caution": "Some of these results are doubtful; see the notes after them.", "zero_of_the_shifts": "The blank only adds HfO₂ to HfO₂, which should shift nothing, yet its vacuum step lies 0.21 ± 0.05 V from that of the stack with no layer, for an unknown cause. So the zero of these shifts is unsure by about that much, and those from the blank were mostly more negative than the measured ones.", "threshold_shift_of_all_cells_V": {"mean": -0.421, "standard_error": 0.082, "cells": 128, "mean_from_the_stack_with_no_layer": -0.207}, "r2SCAN": {"vacuum_step_hafnia_less_silica_eV": -0.885, "slab_gap_eV": 3.48, "highest_filled_state_shares": {"O": 0.95, "Si": 0.0, "Hf": 0.05, "Pm": 0.0}, "lowest_empty_state_shares": {"O": 0.46, "Si": 0.0, "Hf": 0.52, "Pm": 0.02}, "threshold_shift_V": -1.009, "largest_force_left_eV_per_angstrom": 2.322, "dopants": {"Pm": {"effective_coordination_number": 5.19, "oxygen_bond_angstrom": 2.341, "share_of_its_oxygens_on_Si": 0.35, "share_of_its_oxygens_on_Hf": 0.85}}, "Si_O_Si_bridges": 42, "oxygens_on_one_Si": 12, "O_O_bonds": 0}, "structure_from_the_learned_potentials": {"cell_angstrom": [10.5, 10.5, 27.0], "elements": "O O O Si O Si O Si O O O Si Si O Si O Si O O Si O O O Si Si O O O Si Si O Si O Si O Si O Si O Si O O Si O Si O O O O Si O O O O O O O O O O Si O Si O Si O O O O O Si O O O O O Hf O Hf Hf Hf Hf O O O O Hf O O Hf O O Hf O O Hf O O Hf O O O Hf O O O O Hf O Hf Hf O O O Hf O Hf O Hf O Hf O O Hf O O O O O O O O O O Hf Hf O Hf O Hf O O Hf O O Pm O O O Pm O Pm Pm O", "tags": "0001011001011100000101101101110001101010100110110100101011000011010100011111211122112121222222122211211121212212221112121112222121121121221221121111111111", "positions_angstrom": [[5.747, 2.725, 7.652], [1.735, 3.892, 5.683], [0.318, 4.396, 7.83], [6.118, 3.269, 9.096], [6.294, 5.914, 7.512], [7.731, 1.196, 15.816], [2.249, 4.306, 9.593], [0.259, 4.372, 6.202], [9.318, 0.576, 5.421], [9.982, 3.846, 13.105], [5.131, 6.697, 5.416], [0.372, 10.31, 11.063], [0.795, 4.911, 9.277], [1.932, 0.322, 11.178], [8.843, 1.992, 6.082], [10.344, 5.91, 5.799], [7.461, 5.685, 8.614], [9.013, 8.357, 6.061], [1.593, 8.544, 7.785], [6.479, 9.235, 11.369], [6.5, 4.325, 5.461], [5.593, 8.98, 9.986], [2.129, 10.063, 14.52], [5.953, 2.95, 6.063], [1.504, 8.073, 9.336], [5.931, 6.274, 12.426], [3.918, 0.04, 8.648], [8.495, 2.605, 11.351], [9.195, 4.005, 11.706], [4.262, 8.944, 9.048], [9.634, 3.344, 5.592], [9.035, 6.769, 6.263], [1.346, 0.962, 8.454], [3.592, 4.027, 10.453], [6.426, 1.914, 12.722], [6.416, 5.857, 5.882], [0.485, 8.875, 10.297], [2.049, 9.017, 6.303], [6.318, 2.029, 10.063], [10.226, 0.905, 8.484], [7.018, 6.455, 9.922], [4.352, 7.884, 7.755], [3.193, 3.701, 6.411], [0.991, 6.524, 9.436], [7.216, 6.498, 11.526], [0.735, 9.336, 5.445], [3.016, 8.3, 9.908], [3.534, 5.004, 11.727], [9.304, 1.963, 7.65], [7.192, 1.632, 11.354], [8.743, 6.346, 7.836], [9.842, 10.011, 7.758], [1.711, 2.557, 12.551], [4.4, 3.028, 5.498], [7.422, 0.046, 11.205], [3.531, 5.275, 6.892], [4.955, 4.268, 9.617], [3.605, 2.432, 10.776], [7.236, 1.981, 5.746], [2.794, 10.474, 6.41], [9.833, 9.723, 6.158], [7.792, 6.409, 5.308], [2.735, 1.57, 11.829], [5.415, 4.085, 14.165], [3.943, 6.858, 6.518], [9.981, 0.788, 10.077], [7.516, 4.09, 8.931], [7.608, 8.077, 11.72], [2.828, 7.73, 5.705], [3.059, 2.506, 7.533], [2.815, 0.906, 7.763], [5.477, 9.322, 12.617], [9.676, 2.939, 18.082], [2.493, 8.236, 18.004], [7.813, 10.418, 14.813], [6.555, 2.308, 15.581], [0.741, 5.818, 21.262], [3.391, 7.487, 13.448], [9.551, 4.084, 16.466], [0.534, 1.477, 17.557], [2.492, 8.482, 20.157], [7.74, 5.819, 21.262], [0.821, 7.914, 15.956], [9.484, 5.555, 17.894], [7.741, 7.071, 19.678], [4.256, 8.528, 15.907], [9.49, 8.482, 20.16], [5.953, 8.435, 17.925], [7.738, 4.347, 19.874], [5.987, 3.231, 20.164], [0.739, 9.597, 19.874], [9.488, 4.671, 21.689], [7.741, 0.566, 21.268], [7.738, 1.82, 19.686], [4.329, 5.714, 15.779], [0.74, 0.566, 21.268], [5.995, 9.919, 21.689], [2.49, 4.669, 21.691], [3.91, 9.368, 13.847], [3.969, 2.933, 16.012], [7.743, 9.6, 19.871], [2.552, 5.668, 17.629], [7.852, 6.738, 17.582], [7.776, 4.939, 16.111], [5.985, 1.863, 21.64], [8.283, 5.329, 11.846], [2.488, 7.111, 21.629], [0.651, 6.758, 17.568], [5.99, 7.114, 21.632], [4.239, 5.818, 21.26], [5.855, 4.291, 16.313], [4.236, 4.345, 19.872], [9.488, 9.918, 21.692], [9.492, 1.861, 21.64], [1.95, 9.494, 16.405], [9.478, 8.048, 18.035], [4.365, 5.718, 13.472], [2.487, 1.859, 21.643], [5.105, 2.091, 14.1], [5.987, 4.673, 21.686], [2.501, 4.404, 15.996], [5.832, 3.199, 18.012], [2.392, 0.67, 17.577], [2.488, 3.228, 20.167], [0.74, 7.07, 19.677], [4.24, 7.071, 19.676], [2.492, 9.916, 21.687], [0.139, 10.469, 16.38], [9.492, 7.112, 21.634], [9.075, 2.103, 15.722], [0.566, 5.289, 15.969], [0.74, 1.818, 19.685], [1.099, 2.801, 16.177], [3.758, 0.97, 12.956], [9.488, 3.231, 20.166], [4.225, 7.009, 17.448], [4.237, 1.82, 19.685], [5.993, 8.482, 20.158], [2.57, 4.765, 14.114], [4.242, 0.566, 21.267], [4.244, 9.598, 19.873], [7.636, 7.79, 15.811], [6.351, 9.268, 16.091], [0.74, 4.346, 19.875], [5.061, 0.204, 15.111], [4.786, 1.256, 17.504], [7.114, 0.37, 17.118], [10.238, 10.327, 12.545], [10.354, 7.203, 13.104], [1.133, 5.642, 12.574], [5.945, 5.889, 17.687], [9.578, 8.66, 14.375], [0.296, 1.632, 13.975], [10.3, 4.444, 10.508]]}, "structure_after_r2SCAN": {"cell_angstrom": [10.5, 10.5, 27.0], "elements": "O O O Si O Si O Si O O O Si Si O Si O Si O O Si O O O Si Si O O O Si Si O Si O Si O Si O Si O Si O O Si O Si O O O O Si O O O O O O O O O O Si O Si O Si O O O O O Si O O O O O Hf O Hf Hf Hf Hf O O O O Hf O O Hf O O Hf O O Hf O O Hf O O O Hf O O O O Hf O Hf Hf O O O Hf O Hf O Hf O Hf O O Hf O O O O O O O O O O Hf Hf O Hf O Hf O O Hf O O Pm O O O Pm O Pm Pm O", "tags": "0001011001011100000101101101110001101010100110110100101011000011010100011111211122112121222222122211211121212212221112121112222121121121221221121111111111", "positions_angstrom": [[5.747, 2.725, 7.652], [1.735, 3.892, 5.683], [0.318, 4.396, 7.83], [6.135, 3.249, 9.101], [6.294, 5.914, 7.512], [7.454, 1.477, 15.493], [2.276, 4.382, 9.392], [0.259, 4.372, 6.202], [9.318, 0.576, 5.421], [10.3, 3.872, 12.902], [5.131, 6.697, 5.416], [0.181, 10.388, 11.108], [0.798, 4.96, 9.244], [1.626, 0.64, 11.258], [8.843, 1.992, 6.082], [10.344, 5.91, 5.799], [7.461, 5.685, 8.614], [9.013, 8.357, 6.061], [1.593, 8.544, 7.785], [6.435, 9.207, 11.579], [6.5, 4.325, 5.461], [5.495, 9.002, 10.188], [2.028, 10.312, 14.207], [5.953, 2.95, 6.063], [1.475, 8.138, 9.352], [5.881, 6.282, 12.309], [3.918, 0.04, 8.648], [8.452, 2.609, 11.51], [9.25, 4.006, 11.681], [4.272, 8.95, 9.088], [9.634, 3.344, 5.592], [9.035, 6.769, 6.263], [1.346, 0.962, 8.454], [3.539, 4.083, 10.348], [6.131, 2.205, 12.657], [6.416, 5.857, 5.882], [0.488, 8.951, 10.363], [2.049, 9.017, 6.303], [6.385, 1.984, 10.019], [10.226, 0.905, 8.484], [7.09, 6.475, 9.922], [4.352, 7.884, 7.755], [3.193, 3.701, 6.411], [0.957, 6.585, 9.541], [7.25, 6.497, 11.534], [0.735, 9.336, 5.445], [2.98, 8.36, 9.916], [3.373, 5.094, 11.564], [9.304, 1.963, 7.65], [7.063, 1.713, 11.471], [8.743, 6.346, 7.836], [9.842, 10.011, 7.758], [2.63, 2.39, 13.259], [4.4, 3.028, 5.498], [7.253, 0.102, 11.484], [3.531, 5.275, 6.892], [4.975, 4.248, 9.626], [3.44, 2.5, 10.68], [7.236, 1.981, 5.746], [2.794, 10.474, 6.41], [9.833, 9.723, 6.158], [7.792, 6.409, 5.308], [2.904, 1.496, 11.819], [5.023, 4.226, 13.944], [3.943, 6.858, 6.518], [9.838, 0.797, 10.041], [7.516, 4.09, 8.931], [7.632, 8.082, 11.727], [2.828, 7.73, 5.705], [3.059, 2.506, 7.533], [2.815, 0.906, 7.763], [5.625, 9.046, 12.987], [9.476, 3.206, 17.774], [2.338, 8.555, 17.712], [7.558, 10.664, 14.534], [6.224, 2.542, 15.307], [0.542, 6.133, 20.963], [3.03, 7.626, 12.943], [9.312, 4.341, 16.158], [0.323, 1.735, 17.274], [2.293, 8.797, 19.858], [7.541, 6.134, 20.963], [0.626, 8.237, 15.715], [9.229, 5.835, 17.598], [7.543, 7.386, 19.38], [4.006, 8.657, 15.527], [9.292, 8.797, 19.861], [5.697, 8.732, 17.574], [7.54, 4.662, 19.575], [5.789, 3.546, 19.865], [0.541, 9.912, 19.576], [9.29, 4.986, 21.39], [7.543, 0.881, 20.969], [7.54, 2.135, 19.388], [4.12, 5.954, 15.508], [0.542, 0.88, 20.97], [5.796, 10.234, 21.391], [2.292, 4.984, 21.393], [3.708, 9.359, 13.567], [3.698, 3.195, 15.873], [7.544, 9.914, 19.572], [2.344, 5.959, 17.363], [7.612, 7.008, 17.299], [7.532, 5.172, 15.797], [5.786, 2.178, 21.342], [8.316, 5.314, 11.875], [2.29, 7.426, 21.331], [0.412, 7.034, 17.295], [5.791, 7.429, 21.333], [4.04, 6.133, 20.961], [5.627, 4.513, 16.05], [4.038, 4.66, 19.573], [9.29, 10.232, 21.394], [9.293, 2.176, 21.342], [1.835, 9.773, 16.106], [9.272, 8.353, 17.729], [4.173, 5.883, 13.24], [2.289, 2.174, 21.344], [4.615, 2.226, 13.91], [5.789, 4.988, 21.387], [2.27, 4.706, 15.728], [5.666, 3.467, 17.746], [2.194, 0.935, 17.286], [2.289, 3.543, 19.868], [0.541, 7.385, 19.378], [4.042, 7.386, 19.378], [2.294, 10.231, 21.388], [0.012, 10.811, 15.917], [9.294, 7.427, 21.335], [8.824, 2.358, 15.373], [0.349, 5.553, 15.771], [0.541, 2.133, 19.386], [0.877, 3.055, 15.9], [4.102, 0.519, 12.35], [9.29, 3.545, 19.867], [4.028, 7.269, 17.173], [4.038, 2.134, 19.386], [5.794, 8.797, 19.859], [2.26, 5.208, 13.88], [4.044, 0.881, 20.969], [4.046, 9.913, 19.575], [7.465, 8.055, 15.542], [6.11, 9.521, 15.696], [0.542, 4.66, 19.576], [4.673, 0.483, 15.007], [4.612, 1.557, 17.242], [6.835, 0.628, 16.797], [10.043, 10.444, 12.574], [9.993, 7.344, 13.127], [0.973, 6.177, 12.343], [5.732, 6.15, 17.422], [9.33, 8.93, 14.337], [0.39, 1.774, 13.887], [10.288, 4.462, 10.425]]}, "notes_on_the_results": {"known_limit": "Where our DFT code holds a lanthanide's 4f shell in the core, it uses pslibrary's PAW files with an added f projector. That projector was set by agreement with VASP, so a repeat in VASP isn't wholly independent. "}, "run_times": ["melt and quench of 2 cells with the learned potential PET-MAD, 64 runs (154 atoms): 2,827 to 5,290 s each on 4 vCPUs (AMD EPYC).", "r²SCAN relaxation in our DFT code, 128 runs (154 atoms): 116 to 854 s each on 16 vCPUs (AMD EPYC, Intel Xeon).", "HSE06 single point in our DFT code, 4 runs (154 atoms): 492 to 603 s each on 16 vCPUs (AMD EPYC)."]}